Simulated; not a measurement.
{"formula": "LiAgCoF6", "space_group": "C2/c", "property": "magnetic ground state among collinear orders", "method": {"name": "r²SCAN+U (U = 2.3 eV on Co)", "program": "dft", "known_error": "On oxides and halides with a U in our tests, it told rightly whether a magnet has a net moment or is an antiferromagnet in 158 of 184, missed measured ordered moments by 0.3 μB on average, and gave an order to 10 of 11 that really have none. Its competing phases and elements may have used any of our builds. Put on one zero, their energies agreed within 0.13 meV per atom in nine of ten, but about one magnetic run in fifty ended in another state."}, "notes": ["The moments are spins alone, and a site's is that within a sphere whose radius is about 0.4 of its atom's shortest bond.", "A label such as F2 counts that element's sites, in the structure's order.", "With a U, an order of the d orbitals can distort a crystal far more than it really does."], "caution": "Some of these results are doubtful; see the notes after them.", "values": {"magnetic_order": "antiferromagnetic", "kind_of_order_is_decided_in_this_method": true, "net_moment_μB_per_formula_unit": 0.0, "site_moments_μB": {"Ag": [0.58, -0.58], "Co": [3.06, -3.06], "F2": [0.14, -0.14]}, "list_of_orders": [{"order": "the ground state's order (spins opposed in none of the Co–Co pairs at 5.05 Å, all at 5.09 Å and none at 5.47 Å)", "energy_meV_per_magnetic_atom": -68}, {"order": "parallel spins on Co with Ag opposed", "energy_meV_per_magnetic_atom": -65}, {"order": "spins opposed in none of the Co–Co pairs at 5.05 Å, none at 5.09 Å and all at 5.47 Å", "energy_meV_per_magnetic_atom": -37}, {"order": "spins opposed in none of the Co–Co pairs at 5.05 Å, all at 5.09 Å and all at 5.47 Å", "energy_meV_per_magnetic_atom": -36}, {"order": "spins opposed in all of the Co–Co pairs at 5.05 Å, half at 5.09 Å and all at 5.47 Å", "energy_meV_per_magnetic_atom": -26}, {"order": "parallel spins", "energy_meV_per_magnetic_atom": 0}]}, "structure": {"cell": {"a": 5.051, "b": 8.842, "c": 9.571, "beta": 92.12}, "sites": [["Li", "4e", 0, 0.313, 0.25], ["Ag", "4a", 0, 0, 0], ["Co", "4e", 0, 0.6498, 0.25], ["F", "8f", 0.1603, 0.4869, 0.3596], ["F", "8f", 0.1864, 0.2117, 0.8596], ["F", "8f", 0.1915, 0.1511, 0.3676]], "relaxed_in": "r²SCAN+U (U = 2.3 eV on Co)", "starting_structure": "a calculated one from the Alexandria database"}, "ground_state": {"method": "r²SCAN+U", "program": "dft", "energy_above_hull_meV_per_atom": 18}, "notes_on_the_results": {"notes": ["By their coarse meshes of k-points, the list's energies can be several meV off.", "The crystal's relaxation began in space group P-31c with 18 atoms in the primitive cell, and didn't keep that symmetry.", "Spins are opposed in all of the Ag–Co pairs at 3.66 Å and in all at 3.78 Å. The spins form alternating (100) layers, 2.5 Å apart.", "This is the lowest state found from 22 collinear starts. The list's distances and energies, per Ag or Co atom, are from rougher runs with fewer k-points, on one structure close to the final one. With the two compared states relaxed and with the full k-points, this state lies 3.5 meV per Ag or Co atom below the state whose large Co spins are parallel. The list leaves out further states.", "The electrons with a U may settle in several states, and this is the lowest that a search found in this cell. The orbitals with a U have less symmetry than the starting structure, and the atoms were free to follow.", "The crystal has moments on Ag, which has no U, and in our tests on such compounds the gap in r²SCAN+U was typically a third of HSE06's."]}}